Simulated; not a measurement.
{"property": "migration barrier of a dopant or an impurity", "host": "Y2O3", "host_structure": "bixbyite", "guest": "Li", "defect": "interstitial Li", "charge": 1, "unpaired_electrons": 0, "choice_of_charge": "Only this charge was tried. It needn't be the stable one at a given Fermi level.", "definition": "The highest point of the lowest path that was found on which the guest can travel without end in at least one direction, counted from the defect's lowest form (a form is a relaxed local minimum), at a fixed charge and spin. As for diffusion in equilibrium, the path needn't pass through that form, though a guest that starts there has to get out of it first. The guest may take a host atom's site while that atom stays beside it (within 3.3 Å for the lowest form, unless the path has a lower one, and about 4.7 Å on the way, or 0.3 Å more in the larger cell). It leaves out the energy to form the defect, and any trapping at others.", "method": "Plane-wave PAW DFT in our DFT code, on the host's r²SCAN lattice, with the supercell fixed and all atoms free. Forms were relaxed from many starts and joined by climbing-image elastic bands, in r²SCAN at 420 eV, in 80 sites with one mean-value k-point. The search then went on from its low forms and hops in 320 sites with the Γ point. In all it took 64 relaxations and 15 bands in r²SCAN. r²SCAN's barrier is from single points on the deciding structures, at 520 eV with one mean-value k-point. HSE06's adds to each of those the change from r²SCAN to HSE06 in the 80-site cell, where both relaxed the forms and the bands. HSE06 had no search of its own. The barrier has no spin polarisation. Single points at 420 eV, with the searches' k-points, then tested the lowest form and the highest saddle against r²SCAN's triplet and, if that lay under 2.5 eV above, against a start with opposite spins. Warnings about magnetism can come from those. A charged cell has a uniform background, and no correction, which would nearly cancel in a barrier. There is no zero-point, thermal, spin–orbit or added dispersion term.", "known_errors": "Against measured barriers of interstitials, r²SCAN missed 13 in covalent semiconductors, mostly silicon, by 0.11 eV on average (at worst 0.75 too low); 5 of H, Li and He in TiO₂, SnO₂ and In₂O₃ by 0.42 eV on average (at worst 1.15 too low); and 10 loosely measured ones, most in nitrides, by 0.43 eV on average (at worst 1.15 too low). HSE06 did about as well. None was of a halogen or in HfO₂, ZrO₂ or Al₂O₃, and a measured barrier can include trapping or be along a harder direction. The search can miss a lower form or path. A second one, with other random starts and twice the effort, moved 3 of 97 barriers by over 0.1 eV. VASP, on the same structures, came within 0.02 eV of 18 r²SCAN barriers of closed-shell defects in hosts with a gap, on average, and 0.11 at worst.", "migration_barrier_eV": {"r2SCAN": 0.8, "HSE06": 0.87}, "r2SCAN_barrier_is_for_travel": "in all three dimensions", "directions": {"about": "These are r²SCAN's as relaxed, and those by extent count from form A. Directions and planes are in the conventional cell, and stand for their equivalents, which together may span more dimensions than one path does. All but the lowest had a lighter search, and so are upper bounds.", "r2SCAN_barriers_by_extent_of_travel_eV": {"in all three dimensions": 0.79}}, "path": {"about": "Structures and energies here are r²SCAN's as relaxed, before the final single points, and energies count from form A. A letter stands for all of a form's copies by symmetry, and a hop may be taken either way. Up to five of the lowest forms are listed, with those on the path. Other atoms than those named may lie well off their sites.", "forms": {"A": {"r2SCAN_energy_eV": 0.0, "is": "Li between the sites. Nearest to the guest are 2 O at 1.83 Å and 2 O at 2.16 to 2.18 Å."}, "B": {"r2SCAN_energy_eV": 0.41, "is": "Li between the sites. Nearest to the guest are 6 O at 2.24 to 2.25 Å and at least 6 Y at 2.77 Å."}}, "hops": [{"hop": 1, "between": ["A", "A"], "largest_moves": "Li by 3.6 Å", "r2SCAN_energies_along_it_eV": [0.0, 0.16, 0.49, 0.72, 0.79, 0.73, 0.49, 0.16, 0.0], "is_the_highest": true}], "a_sequence_of_hops_that_repeats": [1], "at_the_highest_saddle": "Nearest to the guest are 3 O at 2.09 to 2.17 Å, 3 O at 2.44 to 2.54 Å and 1 Y at 2.48 Å."}, "r2SCAN_as_relaxed_by_sites_in_the_supercell_eV": {"80": 0.85, "320": 0.79, "80, for the larger cell's form and saddle": 0.85}, "structures": {"about": "The cells are the host's r²SCAN ones. The atoms are those within 4.5 Å of the guest, in Å from it, as r²SCAN relaxed them. The saddle needn't lie beside the lowest form.", "space_group": "Ia-3 (206)", "conventional_cell_ang": [[10.609, 0.0, 0.0], [0.0, 10.609, 0.0], [0.0, 0.0, 10.609]], "supercell_ang": [[-10.609, 10.609, 10.609], [10.609, -10.609, 10.609], [10.609, 10.609, -10.609]], "lowest_form": ["Li 0.00 0.00 0.00", "O 1.00 1.06 -1.11", "O -1.00 1.06 1.10", "O 1.35 -1.19 1.19", "O -1.36 -1.20 -1.20", "Y 0.00 -2.67 0.00", "O -1.40 -1.78 1.60", "O 1.39 -1.78 -1.60", "Y -0.06 -0.31 2.76", "Y 2.74 -0.29 -0.37", "Y -2.75 -0.29 0.36", "Y 0.05 -0.31 -2.77", "Y 0.00 2.81 0.00", "O 3.82 0.76 1.27", "O -3.83 0.76 -1.28", "O 1.35 1.21 3.70", "O -1.36 1.21 -3.71", "O 1.37 3.56 1.61", "O -1.38 3.56 -1.62", "Y -2.32 2.40 2.65", "Y 2.31 2.40 -2.66", "O -1.53 0.79 4.03", "O 1.52 0.79 -4.04", "O 3.92 1.22 -1.61", "O -3.92 1.22 1.61", "O 1.49 3.99 -1.27", "O -1.50 3.99 1.27", "O 1.06 -4.19 1.17", "O -1.07 -4.19 -1.18"], "highest_saddle": ["Li 0.00 0.00 0.00", "O -0.16 2.08 -0.14", "O -0.07 -0.23 2.08", "O 2.16 -0.14 -0.22", "O -2.44 0.12 -0.18", "Y 1.48 1.41 1.41", "O -0.11 -2.53 0.13", "O 0.19 -0.18 -2.53", "Y -1.80 -1.54 1.26", "Y -1.46 1.25 -1.88", "Y 1.32 -1.86 -1.52", "O 0.22 2.62 2.75", "O 2.70 2.75 0.15", "O 2.82 0.14 2.63", "Y -1.39 1.19 3.48", "Y 1.26 3.48 -1.46", "Y 3.55 -1.46 1.20", "O -2.99 -0.21 2.70", "O -3.01 -2.74 -0.27", "O -0.14 2.70 -3.06", "O -2.67 -0.28 -3.08", "O -0.21 -3.08 -2.73", "O 2.77 -3.06 -0.20", "Y -1.04 3.83 1.20", "Y 1.27 -1.11 3.83", "Y 3.90 1.19 -1.11", "Y -4.03 1.19 1.19", "O -2.65 2.67 2.22", "Y -4.03 -1.12 -1.47", "Y 1.26 1.19 -4.10", "Y 1.26 -4.10 1.19", "O 2.29 -2.73 2.67", "O 2.74 2.22 -2.72", "Y -1.40 -4.10 -1.12", "Y -1.05 -1.47 -4.10"]}, "warnings_in_any_run_including_those_set_aside": {"cutoff_below_recommended": "The cutoff of 420 eV is below the recommended 500 eV.", "lost_moment": "An atom or the cell lost its initial magnetic moment."}, "run_times": ["a first look at one charge, with several r²SCAN relaxations side by side, in our DFT code (81 atoms): 181 s on 16 vCPUs (AMD EPYC).", "a stretch of the search, which is many r²SCAN relaxations and elastic bands, in our DFT code, 2 runs (81 to 321 atoms): 1,669 to 2,859 s each on 16 vCPUs (AMD EPYC).", "r²SCAN single point, in our DFT code, 2 runs (81 atoms): 20 to 24 s each on 16 vCPUs (AMD EPYC).", "r²SCAN single point, at the higher cutoff and on the finer mesh, in our DFT code, 2 runs (321 atoms): 105 to 156 s each on 16 vCPUs (AMD EPYC).", "relaxations in r²SCAN and then in HSE06, in our DFT code (81 atoms): 73 s on 16 vCPUs (AMD EPYC).", "elastic bands in r²SCAN and then in HSE06, with their ends' relaxations, in our DFT code (81 atoms): 426 s on 16 vCPUs (AMD EPYC).", "HSE06 single point, in our DFT code (81 atoms): 61 s on 16 vCPUs (AMD EPYC).", "r²SCAN single points that test a closed shell against spin-polarised states, in our DFT code, 3 runs (81 to 321 atoms): 50 to 336 s each on 16 vCPUs (AMD EPYC)."]}